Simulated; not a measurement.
{"formula": "NiFeTa4O12", "space_group": "Cmmm", "property": "relaxed structure and formation energy", "method": {"name": "r²SCAN+U (U = 2.4 eV on Ni and 2.5 eV on Fe)", "program": "dft", "known_error": "On oxides and halides with a U in our tests, it missed measured formation enthalpies by 0.03 eV per atom and volumes by 1% on average. Its competing phases and elements may have used one too. Put on one zero, their energies agreed within 0.13 meV per atom in nine of ten, but about one magnetic run in fifty ended in another state."}, "notes": ["A learned potential took the relaxation's first steps, and DFT finished it. No distortion of lower symmetry was looked for, except any that an order of spins or orbitals brings, so the crystal may be unstable against one.", "The values with spin–orbit coupling rest on a further run, with no atom moved and the spins started along c. All the others leave it out.", "The hull is built from a list of measured and predicted phases of these elements, in the same method. Most of those were relaxed by a learned potential and then loosely by DFT, which in a few left the potential's cell as it was.", "The energies of the metals with a U, and of O₂, F₂ and Cl₂, each have a shift that is fitted to measured formation enthalpies.", "A label such as Ta1 counts that element's sites, in the structure's order.", "The formation energy is relative to Ni's fitted energy, Fe's fitted energy, bcc Ta and O₂'s fitted energy.", "Our list of phases has no other structure of this formula, so none was compared.", "In our tests on oxides, the gap in r²SCAN with a U missed measured ones by 0.5 eV on average, and was about as often too wide as too narrow.", "r²SCAN+U can choose the wrong magnetic order, or give one to a crystal that really has none."], "caution": "Some of these results are doubtful; see the notes after them.", "values": {"formation_energy_eV_per_atom": -2.83, "energy_above_hull_meV_per_atom": 1, "band_gap_eV": 2.02, "density_g_per_cm3": 8.28, "volume_Å3_per_atom": 11.48, "magnetic_order": "antiferromagnetic", "kind_of_order_is_decided_in_this_method": true, "net_moment_μB_per_formula_unit": 0.0, "formation_energy_with_spin_orbit_eV_per_atom": -2.827, "band_gap_with_spin_orbit_eV": 2.01, "dimensions_of_bonding": 3, "is_polar": false, "nearest_neighbours_Å": {"Ta–O": 1.97, "Fe–O": 2.08, "Ni–O": 2.09}, "neighbours": {"Ni": "6 O (2 at 2.09 and 4 at 2.10 Å) [NiO₆ octahedron, angles 81 to 99°]", "Fe": "6 O (2 at 2.08 and 4 at 2.16 Å) [FeO₆ octahedron, angles 80 to 100°]", "Ta1 and Ta2": "6 O at 1.97 to 2.01 Å [TaO₆ octahedron, angles 78 to 97°]", "O1": "2 Ta at 2.01 Å and 1 Fe at 2.08 Å", "O2": "2 Ta at 1.99 Å and 1 Ni at 2.09 Å", "O3": "2 Ta at 1.97 and 1.98 Å and 1 Fe at 2.16 Å", "O4": "2 Ta at 1.97 and 1.99 Å and 1 Ni at 2.10 Å"}, "shortest_distances_of_other_pairs_Å": {"Ni–Ta": 3.02, "Fe–Ta": 3.04, "Ta–Ta": 3.07}, "lowest_mixture_of_other_formulas": [{"formula": "FeTa2O6", "space_group": "P4_2/mnm", "share_of_atoms": 0.5, "formation_energy_eV_per_atom": -2.867, "structure_is_from": "the Materials Project"}, {"formula": "NiTa2O6", "space_group": "P4_2/mnm", "share_of_atoms": 0.5, "formation_energy_eV_per_atom": -2.794, "structure_is_from": "the Materials Project"}], "energy_above_that_mixture_meV_per_atom": 1}, "structure": {"cell": {"a": 6.704, "b": 6.733, "c": 9.158}, "sites": [["Ni", "2a", 0, 0, 0], ["Fe", "2c", 0.5, 0, 0.5], ["Ta", "4k", 0, 0, 0.3296], ["Ta", "4l", 0, 0.5, 0.1676], ["O", "4h", 0.189, 0, 0.5], ["O", "4i", 0, 0.3107, 0], ["O", "8n", 0, 0.2935, 0.32], ["O", "8o", 0.2033, 0, 0.1745]], "relaxed_in": "r²SCAN+U (U = 2.4 eV on Ni and 2.5 eV on Fe)", "before_relaxation": {"source": "a guess, made by putting other elements into another crystal's structure, and relaxing or resizing it with learned potentials", "space_group": "Cmmm", "cell": {"a": 6.656, "b": 6.677, "c": 9.012}, "sites": [["Ni", "2a", 0, 0, 0], ["Fe", "2c", 0.5, 0, 0.5], ["Ta", "4k", 0, 0, 0.3321], ["Ta", "4l", 0, 0.5, 0.1721], ["O", "4h", 0.1979, 0, 0.5], ["O", "4i", 0, 0.3096, 0], ["O", "8n", 0, 0.2988, 0.3341], ["O", "8o", 0.202, 0, 0.174]]}}, "notes_on_the_results": {"notes": ["Through its 6 O, Ni shares edges with 2 Ta, and corners with 8 Ta. Through its 6 O, Fe shares edges with 2 Ta, and corners with 8 Ta. Through its 6 O, Ta1 shares edges with 1 Ni and 1 Ta, and corners with 4 Fe and 4 Ta (Ta–O–Ta 136 to 137°). Through its 6 O, Ta2 shares edges with 1 Fe and 1 Ta, and corners with 4 Ni and 4 Ta (Ta–O–Ta 136 to 137°).", "Occupations of the d shells' natural orbitals, out of 1 for each spin, with U = 2.5 eV on Fe and 2.4 eV on Ni: Ni, majority 1.00 × 3, 0.99 × 2 and minority 1.00 × 2, 0.99, 0.14, 0.12; Fe, majority 1.00 × 2, 0.99 × 2, 0.98 and minority 0.96, 0.12, 0.09, 0.03 × 2.", "The electrons with a U may settle in several states, and this is the lowest that a search found in this cell.", "Whether the band gap is direct is left open, since the calculated cell, of 36 atoms, is nearly 6 copies of a smaller one, whose bands it folds together."]}, "run_times": {"relaxation_and_ground_state": ["The learned potential PET-OMat, first guess at the structure, which DFT may not use (18 atoms): 19 s on 4 vCPUs (AMD EPYC).", "r²SCAN+U single point, 13 runs: from 12 s (18 atoms, 48 k-points, light settings) to 46 s (36 atoms, 24 k-points, spin-polarised, light settings) on 4 vCPUs (AMD EPYC), summing to 5.7 min.", "r²SCAN+U single point, 3 runs (spin-polarised): from 13 s (18 atoms, 192 k-points) to 98 s (36 atoms, 96 k-points) on 16 vCPUs (AMD EPYC), summing to 2.4 min.", "r²SCAN+U search for the lowest filling of the orbitals, 2 runs (spin-polarised, light settings): 22 s (36 atoms, 6 k-points) and 40 s (18 atoms, 16 k-points) on 4 vCPUs (AMD EPYC).", "r²SCAN+U relaxation (18 atoms, 48 k-points, spin-polarised, 7 steps): 14 s on 16 vCPUs (AMD EPYC).", "r²SCAN+U single point with band energies, 3 runs (36 atoms, spin-polarised): from 39 s (16 k-points, bands at 13 k-points) to 2.5 min (96 k-points, bands at 71 k-points) on 16 vCPUs (AMD EPYC), summing to 5.6 min.", "r²SCAN+U+SOC single point with band energies (36 atoms, 16 k-points, bands at 13 k-points): 6.5 min on 16 vCPUs (AMD EPYC).", "Together these used 4.4 vCPU-hours."]}}